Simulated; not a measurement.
{"formula": "Rb4TlBr5", "space_group": "I4/m", "property": "refractive index and optical absorption", "method": {"name": "r²SCAN with spin–orbit coupling, by independent particles, with the shift that would give HSE06's gap without the coupling, and without excitons, local fields or phonons", "program": "dft", "known_error": "In our tests it missed 15 measured gaps of compounds of Tl, Pb or Bi by 0.4 eV on average, mostly too low, and eight refractive indices were 4% too high."}, "notes": ["Each transition is smeared by 0.1 eV, which limits how well an onset is placed.", "In our tests on five halides of Tl or Pb, HSE06's gap with the coupling was 0.4 to 1.0 eV narrower than the measured one.", "The remaining notes are on the crystal's structure and ground state.", "Without spin–orbit coupling, the gap in r²SCAN+rVV10 of a halide of Tl or Pb is typically about 10% too narrow.", "With spin–orbit coupling a gap in r²SCAN+rVV10 is usually too narrow, so it needn't be nearer the real one than the gap without."], "values": {"refractive_index_at_long_wavelengths": 1.73, "electronic_permittivity": 2.98, "refractive_index_at_589_nm": 1.77, "refractive_index_at_589_nm_by_polarisation": {"across c": 1.76, "along c": 1.79}, "birefringence_at_long_wavelengths": 0.013, "birefringence_at_589_nm": 0.022, "abbe_number": 22, "onset_of_direct_absorption_at_1_per_μm_eV": 4.17, "onset_above_band_gap_eV": 0.0, "onset_of_direct_absorption_at_10_per_μm_eV": 4.17, "direct_absorption_at_589_nm_per_μm": 0, "efficiency_of_an_ideal_solar_cell_0.5_μm_thick_by_direct_absorption_percent": 0.0}, "structure": {"cell": {"a": 10.742, "c": 6.793}, "sites": [["Rb", "8h", 0.201, 0.4008, 0], ["Tl", "2a", 0, 0, 0], ["Br", "2b", 0, 0, 0.5], ["Br", "8h", 0.0978, 0.7045, 0]], "relaxed_in": "r²SCAN+rVV10", "starting_structure": "a calculated one from the Alexandria database"}, "ground_state": {"method": "r²SCAN+rVV10", "program": "dft", "energy_above_hull_meV_per_atom": 10, "magnetic_order": "none"}, "notes_on_the_results": {"notes": ["Every transition is moved up by 0.43 eV, which without the coupling would make the least direct gap 4.65 eV, as in HSE06. The coupling narrows r²SCAN's least direct gap by 0.48 eV, to 3.74 eV, which the shift makes 4.17 eV. It narrows r²SCAN's band gap by 0.47 eV, and the same change turns the 4.64 eV in HSE06 into 4.17 eV.", "All polarisations reach 1 per μm together, at 4.17 eV.", "Up to 11 eV, the mean ε₂, smoothed by 0.1 eV, has 5 peaks, of which the lowest in energy and the most prominent are 1.2 at 4.3 eV, 2.6 at 5.2 eV, 3.0 at 6.5 eV and 3.2 at 8.7 eV.", "Without the coupling, by the same functional and shift, absorption would reach 1 per μm at 4.65 eV, which is 0.01 eV above its band gap of 4.64 eV; the spread between polarisations would be 0.46 eV; the index at 589 nm would be 1.76; the Abbe number would be 25.0; a film's efficiency would be 0.0%."]}, "run_times": {"this_property": ["r²SCAN single point, 2 runs (10 atoms): 10 s (32 k-points) and 15 s (96 k-points) on 4 vCPUs (Intel Xeon).", "r²SCAN single point with band energies, 2 runs (10 atoms, 32 k-points): 20 s (bands at 37 k-points) and 28 s (bands at 43 k-points) on 4 vCPUs (Intel Xeon).", "HSE06 single point with band energies (10 atoms, 3×3×3 k-mesh, bands at 4 k-points): 30 s on 16 vCPUs (Intel Xeon).", "r²SCAN+SOC single point with band energies (10 atoms, 32 k-points, with a search for the band edges over many further k-points): 7 s on 16 vCPUs (AMD EPYC).", "r²SCAN+SOC single point with independent-particle optics (10 atoms, 81 k-points, 2,187-point k-mesh for the optics, 216 bands): 3.7 min on 16 vCPUs (AMD EPYC).", "r²SCAN single point with independent-particle optics (10 atoms, 81 k-points, 2,187-point k-mesh for the optics, 108 bands): 48 s on 16 vCPUs (Intel Xeon).", "r²SCAN single point with independent-particle optics (10 atoms, 45 k-points, 108 bands, k·p interpolation between the k-points): 61 s on 4 vCPUs (Intel Xeon).", "Together these used 90 vCPU-minutes."]}}